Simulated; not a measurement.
{"material": "A free film of rutile (P4₂/mnm) TiO2 with (001) faces, 10 layers of cations thick, in a 2×2 cell, at its crystal's own lattice, with 4 × (NH3 taken up) on each face of the cell", "series": ["A free film of rutile (P4₂/mnm) TiO2 with (001) faces, 10 layers of cations thick, in a 2×2 cell, at its crystal's own lattice, with both faces ended alike. What changes is the ending.", "A free film of rutile (P4₂/mnm) TiO2 with (001) faces, 10 layers of cations thick, in a 2×2 cell, at its crystal's own lattice, with n × (NH3 taken up) on each face of the cell. What changes is the number n."], "method": "Plane-wave PAW DFT in VASP 6.6.1, with static nuclei and a 600 eV cutoff, on a neutral periodic film of Ti40O80H24N8 with 14 Å of vacuum and a dipole correction. It was cut from the crystal's r²SCAN+rVV10 structure (indexed on a cell of 4.584, 4.584 and 2.951 Å at 90.0°, 90.0° and 90.0°), with a face of 9.168 × 9.168 Å at 90.0°. Energies are on a 1×1 k-mesh that is shifted off Γ. Levels are on a 2×2 one with Γ, which can miss a band's edge, and so are HSE06's energies, as differences from r²SCAN+rVV10's. One-shot HSE06 is HSE06's energy and levels on r²SCAN+rVV10's orbitals, without self-consistency. There is no vibrational energy, substrate or electrode. The learned potential PET-MAD, with an electrostatic term of ours, relaxed 834 arrangements of a face on 1 cut of the crystal, with the inside held, and then 48 whole films. With its steps, r²SCAN+rVV10 relaxed 8 structures, and this is the lowest that keeps the phase. The others ended +0.01, +0.67, +0.82, +0.97, +0.98, +0.98 and +1.35 eV from it. No larger cell was searched, and no other phase unless the film fell into it. Its cations were cut only as they can be in the face's smallest cell. Every atom was free, with no symmetry. The other functionals' values are single points on that structure and on its crystal's. By our own marks, a film keeps its phase if at most a twentieth of its middle layers' bonds break, as few are new, and as vectors they lie within 0.35 Å of the crystal's on average. A bond that moves by over 1.2 Å counts as broken.", "known_errors": ["r²SCAN+rVV10's adsorption energies of water, with no vibrations, against 10 heats measured on oxides' powders: 39% off on average (our mark is 25%), and 10 are too large in size; the changes between them are 59% off (mark 50%), and 26 of 33 go the right way. This missed our marks.", "r²SCAN+rVV10's adsorption energies of water and ammonia, with no vibrations, against 6 from thermal desorption off single faces of TiO2 and MgO: 24% off on average (our mark is 25%), and 5 are too large in size; the changes between them are 40% off (mark 50%), and 6 of 6 go the right way. This met our marks.", "r²SCAN+rVV10's surface energies with water, against 7 measured on powders: 62% off on average (our mark is 25%), and 0 are too large in size; the changes between them are 92% off (mark 50%), and 13 of 17 go the right way. This missed our marks.", "The crystals' ionisation energies in HSE06, one-shot or self-consistent, against 9 from photoemission on oxides and GaN: 7% off on average (our mark is 10%), and 3 are too large in size; the changes between them are 71% off (mark 50%), and 24 of 27 go the right way. This missed our marks.", "A search with twice the effort, from another seed, found a lower form, by over 0.02 J/m², in 3 of 34 films with an ending or moved ions that keep their phase. The largest gain was 0.09 J/m², or 8% of their mean surface energy.", "The records give the forms so found, but a film with no such start may have missed as much.", "With hydrogen on the faces, the levels depend on which of several nearly tied arrangements is lowest. In 33 of our first 94 watered films with several forms, those within 0.1 eV of each other differed by over 0.5 eV in the vacuum's step, and by up to 1.9 eV, or 30% of an ionisation energy.", "In PBEsol, Quantum ESPRESSO's energies for each area differ from VASP's by 1.1% on average, in 82 of our bare films.", "On average over the 83 of our bare TiO2 films that had both, one-shot HSE06 differs from self-consistent HSE06 by 1.2% in the energy for each area, -0.04 eV (-0.4%) in the ionisation energy and +0.40 eV (+10.1%) in the gap.", "All these functionals put the anatase, brookite and α-PbO₂-type crystals under rutile, but calorimetry has the first two 27 and 7 meV per cation over it (Ranade et al., 2002), so comparisons of TiO2's phases are biased against rutile."], "thickness_at_the_crystal's_density_nm": 1.48, "r²SCAN+rVV10_phase": "Of the 144 bonds that its middle has as cut, it has broken 0, and it has made 0 new. As vectors they lie 0.19 Å from the crystal's. The coordination there is 5.5. So it keeps its phase.", "energies": {"about": "The film's energy over that of its crystal and the gases, for the area of its two faces, so it's their mean. The cell takes up 8 NH3, as free molecules at 0 K.", "surface_energy_J_per_m2": {"r²SCAN+rVV10": 0.658, "r²SCAN": 0.544, "PBEsol": 0.421, "LDA": 0.413, "one-shot HSE06": 0.52, "spread_as_percent_of_the_main_value": 37}, "the_compound's_usual_phase": "rutile (P4₂/mnm)", "the_film's_energy_over_that_phase's_crystal_and_the_gases_meV_per_cation": {"r²SCAN+rVV10": 172.5, "r²SCAN": 142.6, "PBEsol": 110.5, "LDA": 108.4, "one-shot HSE06": 136.5}, "coverage": "4.76 × (NH3 taken up) per nm²", "energy_of_the_change_from_the_bare_film_eV": {"for": "each (NH3 taken up)", "r²SCAN+rVV10": -1.327, "r²SCAN": -1.169, "PBEsol": -1.169, "LDA": -1.541, "one-shot HSE06": -1.042, "methods_agree_on_the_sign": "yes"}}, "r²SCAN+rVV10_stress": {"about": "The film's stress beyond its crystal's, as the mean of its two faces. It's positive where a face would shrink, and x is along the cell's first axis.", "surface_stress_N_per_m": {"xx": -0.05, "yy": -0.07, "xy": -0.02}}, "levels_eV": {"the_top's_vacuum_over_the_bottom's": {"r²SCAN+rVV10": 0.01, "r²SCAN": 0.01, "PBEsol": 0.01, "LDA": 0.01}, "about_the_edges": "Against the vacuum beside each face. The film's own edges are its last filled and first empty levels, wherever in the film they lie. The crystal's edges are those of the bulk, placed by the mean potential at the middle layers' cations, so they leave out surface states and confinement.", "the_film's_own_edges": {"r²SCAN+rVV10": {"top": {"ionisation_energy": 3.68, "electron_affinity": 1.09}, "bottom": {"ionisation_energy": 3.7, "electron_affinity": 1.11}, "gap": 2.59}, "one-shot HSE06": {"top": {"ionisation_energy": 4.37, "electron_affinity": 0.22}, "bottom": {"ionisation_energy": 4.39, "electron_affinity": 0.24}, "gap": 4.15}}, "the_crystal's_edges": {"r²SCAN+rVV10": {"top": {"ionisation_energy": 3.4, "electron_affinity": 1.19}, "bottom": {"ionisation_energy": 3.42, "electron_affinity": 1.21}, "gap": 2.22}, "one-shot HSE06": {"top": {"ionisation_energy": 4.08, "electron_affinity": 0.27}, "bottom": {"ionisation_energy": 4.1, "electron_affinity": 0.29}, "gap": 3.82}}, "change_in_the_crystal's_ionisation_energy_from_the_bare_film_as_the_faces'_mean": {"r²SCAN+rVV10": -2.55, "one-shot HSE06": -2.55, "methods_agree_on_the_sign": "yes"}}, "r²SCAN+rVV10_structure": {"about": "Coordinations are Hoppe's effective ones, with their weighted bond lengths. An anion's charge is Bader's, with its hydrogens'. A face's anions are those down to 1.2 Å under its outer layer of cations.", "space_group_within_0.05_A": "P1", "its_cut_leaves_two_like_faces": true, "the_crystal": {"coordination": 6.0, "bond_A": 1.954, "bader_charge_e": 2.37, "anions": ["16 O on 3 cations at 1.95 Å, -1.18 e"]}, "layers_of_cations_from_the_top": {"coordination": [4.2, 5.1, 5.3, 5.5, 5.6, 5.6, 5.5, 5.3, 5.1, 4.2], "bond_A": [1.858, 1.93, 1.927, 1.939, 1.938, 1.938, 1.939, 1.927, 1.93, 1.858], "bader_charge_e": [2.24, 2.33, 2.33, 2.35, 2.35, 2.35, 2.35, 2.33, 2.33, 2.24]}, "spacings_between_them_A": [0.921, 1.966, 1.105, 1.835, 1.154, 1.835, 1.105, 1.966, 0.922], "their_changes_from_the_crystal's_percent": [-37.6, 33.3, -25.1, 24.4, -21.8, 24.4, -25.1, 33.3, -37.5], "each_face's_anions_and_any_foreign_ones_inside": {"top": ["4 NH3 on 1 cation at 2.24 Å, +0.06 e", "8 O on 2 cations at 1.88 Å, -1.17 e"], "bottom": ["4 NH3 on 1 cation at 2.24 Å, +0.06 e", "8 O on 2 cations at 1.88 Å, -1.17 e"]}, "cell_A": [[9.168, 0.0, 0.0], [0.0, 9.168, 0.0], [0.0, 0.0, 32.2]], "fractional_positions": {"H": "0.7318 0.6404 0.7833; 0.2318 0.1404 0.7833; 0.1441 0.7293 0.7833; 0.6441 0.2293 0.7833; 0.1982 0.5641 0.7677; 0.6982 0.0641 0.7677; 0.0669 0.1940 0.7674; 0.5669 0.6940 0.7674; 0.0481 0.6369 0.7479; 0.5481 0.1369 0.7479; 0.1405 0.0440 0.7478; 0.6405 0.5440 0.7478; 0.8900 0.7054 0.2521; 0.3900 0.2054 0.2521; 0.7983 0.1133 0.2521; 0.2983 0.6133 0.2521; 0.8174 0.5550 0.2324; 0.3174 0.0550 0.2324; 0.4487 0.6854 0.2322; 0.9486 0.1854 0.2322; 0.8938 0.0204 0.2167; 0.3938 0.5204 0.2167; 0.9823 0.6095 0.2167; 0.4824 0.1095 0.2167", "N": "0.1517 0.6596 0.7590; 0.6517 0.1596 0.7590; 0.1627 0.1476 0.7589; 0.6627 0.6476 0.7589; 0.9128 0.6018 0.2410; 0.4128 0.1019 0.2410; 0.9017 0.0902 0.2410; 0.4018 0.5902 0.2410", "O": "0.9011 0.6067 0.7089; 0.4011 0.1067 0.7089; 0.1104 0.8974 0.7088; 0.6104 0.3974 0.7088; 0.1105 0.3958 0.7084; 0.6105 0.8958 0.7084; 0.3993 0.6066 0.7084; 0.8993 0.1066 0.7084; 0.3508 0.8478 0.6613; 0.8508 0.3478 0.6613; 0.3516 0.3470 0.6613; 0.8516 0.8470 0.6613; 0.6510 0.6464 0.6597; 0.1510 0.1464 0.6597; 0.1499 0.6475 0.6597; 0.6499 0.1475 0.6597; 0.1017 0.4000 0.6163; 0.6017 0.9000 0.6163; 0.4034 0.5980 0.6163; 0.9034 0.0980 0.6163; 0.9033 0.5980 0.6160; 0.4033 0.0980 0.6160; 0.1018 0.8999 0.6160; 0.6018 0.3999 0.6160; 0.1552 0.6516 0.5686; 0.6552 0.1516 0.5686; 0.1549 0.1520 0.5686; 0.6549 0.6520 0.5686; 0.3524 0.3492 0.5684; 0.8524 0.8492 0.5684; 0.3528 0.8487 0.5684; 0.8528 0.3487 0.5684; 0.4047 0.0988 0.5237; 0.9047 0.5988 0.5237; 0.1021 0.9016 0.5237; 0.6021 0.4016 0.5237; 0.4047 0.5987 0.5236; 0.9047 0.0987 0.5236; 0.1021 0.4018 0.5236; 0.6021 0.9018 0.5236; 0.3520 0.8484 0.4764; 0.8520 0.3484 0.4764; 0.1548 0.1514 0.4764; 0.6548 0.6514 0.4764; 0.3521 0.3484 0.4763; 0.8521 0.8484 0.4763; 0.1547 0.6513 0.4763; 0.6547 0.1513 0.4763; 0.1023 0.4008 0.4316; 0.6026 0.4012 0.4316; 0.6023 0.9008 0.4316; 0.1026 0.9012 0.4316; 0.4048 0.0981 0.4314; 0.4052 0.5985 0.4314; 0.9052 0.0985 0.4314; 0.9048 0.5981 0.4314; 0.3516 0.3501 0.3840; 0.8516 0.8501 0.3840; 0.6533 0.1519 0.3840; 0.1533 0.6519 0.3840; 0.8516 0.3500 0.3837; 0.3516 0.8500 0.3837; 0.6534 0.6519 0.3837; 0.1534 0.1519 0.3837; 0.3998 0.6025 0.3403; 0.8998 0.1025 0.3403; 0.9009 0.6036 0.3403; 0.4009 0.1036 0.3403; 0.6014 0.9029 0.3387; 0.1014 0.4029 0.3387; 0.6006 0.4021 0.3387; 0.1006 0.9021 0.3387; 0.6490 0.6436 0.2915; 0.1490 0.1436 0.2915; 0.8599 0.3543 0.2915; 0.3599 0.8543 0.2915; 0.8597 0.8526 0.2911; 0.3597 0.3526 0.2911; 0.6508 0.1437 0.2911; 0.1508 0.6437 0.2911", "Ti": "0.7442 0.7404 0.6989; 0.2442 0.2404 0.6989; 0.2441 0.7405 0.6989; 0.7441 0.2405 0.6989; 0.9987 0.4928 0.6703; 0.4987 0.9928 0.6703; 0.9964 0.9949 0.6703; 0.4965 0.4949 0.6703; 0.2560 0.2514 0.6092; 0.7560 0.7514 0.6092; 0.2552 0.7521 0.6092; 0.7552 0.2521 0.6092; 0.0051 0.5010 0.5749; 0.5051 0.0010 0.5749; 0.0049 0.0014 0.5749; 0.5049 0.5014 0.5749; 0.7526 0.7503 0.5179; 0.2526 0.2503 0.5179; 0.2526 0.7500 0.5179; 0.7526 0.2500 0.5179; 0.0023 0.5003 0.4821; 0.5023 0.0003 0.4821; 0.0027 0.0002 0.4821; 0.5027 0.5002 0.4821; 0.2547 0.2486 0.4251; 0.7547 0.7486 0.4251; 0.2550 0.7488 0.4251; 0.7550 0.2488 0.4251; 0.5051 0.4977 0.3908; 0.0059 0.4984 0.3908; 0.0051 0.9977 0.3908; 0.5059 0.9984 0.3908; 0.7463 0.7549 0.3297; 0.2463 0.2549 0.3297; 0.7485 0.2571 0.3297; 0.2485 0.7571 0.3297; 0.4940 0.5092 0.3011; 0.9940 0.0092 0.3011; 0.4941 0.0094 0.3011; 0.9941 0.5094 0.3011"}}, "run_times": ["a search of the faces with the learned potential PET-MAD, 5 runs (30 to 152 atoms): 91 to 1,458 s each on 16 vCPUs (AMD EPYC, Intel Xeon).", "relaxations with the learned potential PET-MAD (152 atoms): 133 s on 8 vCPUs (AMD EPYC).", "a film's PBEsol single point in Quantum ESPRESSO (30 atoms): 217 s on 16 vCPUs (AMD EPYC).", "a crystal's PBEsol single point in Quantum ESPRESSO (6 atoms): 32 s on 8 vCPUs (AMD EPYC)."]}